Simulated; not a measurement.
{"formula": "CaFe3Ge2", "space_group": "P6_3/mmc", "property": "plasma frequency and Fermi velocity", "method": {"name": "r²SCAN", "program": "The DFT code and BoltzTraP2 26.3.1", "known_error": "In our tests on 28 metals, its plasma frequencies missed the measured ones by 13% in the median and were mostly too high, most of all in the magnets Fe and FeSn, at 1.7 and 2.6 times the measured."}, "notes": ["BoltzTraP2 interpolated the bands from 224 irreducible k-points. The sums over the Fermi surface are at 300 K, without spin–orbit coupling. The plasma frequency is Drude's, unscreened. All electrons are taken to have one mean free path λ, which isn't calculated. Correlations that make electrons heavier are left out.", "These are the figures of the magnetic order that is given, and can change much with that order.", "The remaining notes are on the crystal's structure and ground state.", "r²SCAN puts the magnetic metals Cr, Fe and Co too low in energy beside many of their compounds, so one that has been made can seem unstable, most of all where that element is among its competing phases.", "r²SCAN can give a metal moments that are too large, or that the real one lacks, and can choose the wrong order."], "values": {"plasma_frequency_eV": 4.37, "rms_fermi_velocity_1e5_m_per_s": 4.43, "resistivity_times_mean_free_path_1e-16_ohm_m2": 14.0, "lowest_plasma_frequency_eV": 3.06, "highest_plasma_frequency_eV": 4.89, "resistivity_times_mean_free_path_along_best_axis_1e-16_ohm_m2": 11.6, "resistivity_times_mean_free_path_along_worst_axis_1e-16_ohm_m2": 24.2, "spin_polarisation_of_current_percent": 66}, "structure": {"cell": {"a": 4.035, "c": 14.069}, "sites": [["Ca", "2b", 0, 0, 0.25], ["Fe", "2a", 0, 0, 0], ["Fe", "4f", "1/3", "2/3", 0.066], ["Ge", "4f", "1/3", "2/3", 0.6092]], "relaxed_in": "r²SCAN", "starting_structure": "a calculated one from the Alexandria database"}, "ground_state": {"method": "r²SCAN", "program": "dft", "energy_above_hull_meV_per_atom": 50, "magnetic_order": "ferromagnetic"}, "notes_on_the_results": {"notes": ["The plasma frequency is 4.89 eV in the ab plane and 3.06 along c, with a root mean square of 4.37.", "The resistivity times λ is 11.6 × 10⁻¹⁶ Ω m² in the ab plane and 24.2 along c, with a harmonic mean of 14.0.", "The mean plasma frequency is 3.98 eV for the majority spin and 1.80 eV for the minority spin, which add in squares. In these sums the two spins have 0.19 and 0.42 states per eV and atom, with root-mean-square velocities of 7.18 and 2.21 × 10⁵ m/s. With one relaxation time, the current's spin polarisation is 66%, in favour of the majority spin."]}, "run_times": {"this_property": ["r²SCAN single point with band energies, 5 runs (12 atoms, 576 k-points, spin-polarised): from 30 s (bands at 57 k-points) to 46 s (bands at 320 k-points) on 16 vCPUs (AMD EPYC), summing to 3.0 min.", "BoltzTraP2, band interpolation and Boltzmann transport, 3 runs (12 atoms, 21 bands): from 18 s (90 irreducible k-points) to 23 s (57 irreducible k-points) on 4 vCPUs (AMD EPYC), summing to 62 s.", "Together these used 52 vCPU-minutes."]}}